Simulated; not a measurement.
{"formula": "Sn3S", "space_group": "Pmm2", "property": "Mössbauer parameters", "of": {"nucleus": "119Sn"}, "method": {"name": "r²SCAN+rVV10", "program": "dft", "known_error": "In our tests its isomer shifts missed 27 measured ones by 0.12 mm/s on average, and its splittings were typically a quarter off, and too large for tin(II)."}, "notes": ["The parameters are for atoms at rest. Velocities are for the γ ray of 23.87 keV. The splitting has the sign of eQVzz, for the excited level's tabulated quadrupole moment Q of −132 mb (Stone, IAEA, INDC(NDS)-0833, 2021). A site's number counts its element's sites in the structure's order.", "The isomer shift is against CaSnO₃ or SnO₂, from the density at the nucleus by a straight line that is fitted to the measured shifts of 27 sites. How well it ranks similar crystals hasn't been tested.", "Spin–orbit coupling is left out, which can move the gradients at and beside Sn. In our tests it moved some heavy elements' by next to nothing, and Bi's in Bi₂Se₃ by over half.", "Where the asymmetry is near 1, the signs and Vzz's axis say little."], "values": {"sites": {"Sn1": {"isomer_shift_mm_per_s": 2.22, "quadrupole_splitting_mm_per_s": 0.13, "Vzz_1e21_V_per_m2": 1.32, "asymmetry": 0.99}, "Sn2": {"isomer_shift_mm_per_s": 2.96, "quadrupole_splitting_mm_per_s": 2.13, "Vzz_1e21_V_per_m2": -25.6, "asymmetry": 0.07, "Vzz_axis": "along b (towards a neighbouring Sn)"}, "Sn3": {"isomer_shift_mm_per_s": 2.69, "quadrupole_splitting_mm_per_s": -2.79, "Vzz_1e21_V_per_m2": 33.6, "asymmetry": 0.01, "Vzz_axis": "along b (towards a neighbouring S)"}}, "mean_isomer_shift_mm_per_s": 2.62}, "structure": {"cell": {"a": 4.168, "b": 5.879, "c": 4.324}, "sites": [["Sn", "1a", 0, 0, 0], ["Sn", "1b", 0, 0.5, 0.111], ["Sn", "1c", 0.5, 0, 0.5132], ["S", "1d", 0.5, 0.5, 0.4954]], "relaxed_in": "r²SCAN+rVV10", "starting_structure": "a calculated one from the Alexandria database"}, "ground_state": {"method": "r²SCAN+rVV10", "program": "dft", "energy_above_hull_meV_per_atom": 107, "magnetic_order": "none"}, "notes_on_the_results": {"notes": ["At Sn1, a coarser mesh of k-points changes the quadrupole splitting by 0.02 mm/s.", "At Sn1 the asymmetry is so near 1 that the quadrupole splitting and Vzz have no sign.", "By Löwdin's projections, Sn1's valence shell holds 1.44 s and 2.63 p electrons, of which the p orbital along the axis of Vzz holds 0.89 electrons, and the two across it 0.87 each on average; Sn2's valence shell holds 1.66 s and 1.97 p electrons, of which the p orbital along the axis of Vzz holds 0.85 electrons, and the two across it 0.56 each on average; Sn3's valence shell holds 1.58 s and 2.23 p electrons, of which the p orbital along the axis of Vzz holds 0.52 electrons, and the two across it 0.86 each on average. These counts move charge from anions to cations, so they compare only between sites with like neighbours, and to about 0.03 electron. In our tests such counts followed large changes of a gradient, but not always those of about 10%. In a few test crystals an s electron was worth about +3.6 mm/s of shift, and a p electron −0.4."]}, "run_times": {"this_property": ["r²SCAN+rVV10 single point with electric field gradients, 2 runs (4 atoms): 15 s (3,640 k-points) and 28 s (9,386 k-points) on 16 vCPUs (AMD EPYC).", "r²SCAN+rVV10 single point (4 atoms, 1,936 k-points): 12 s on 16 vCPUs (AMD EPYC).", "Together these used 15 vCPU-minutes."]}}